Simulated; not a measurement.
{"material": "Ru(0001) on CaF₂(110) (fluorite structure)", "family": "metal films on oxides and halides", "design": {"metal": "Ru(0001)", "substrate": "CaF2(110)"}, "interface": "Ru(0001) on CaF₂(110) (fluorite structure)", "metal_structure": "hcp", "model": "A clean film on a clean face, at 0 K. It is strained to a common cell with at least six of its atoms to a layer, and never to a smaller one or a multiple of that, even where the two lattices match, so it usually meets the face at many different sites. The work of adhesion is the work to part them, or twice the metal's surface energy if that is less. The contact angle follows from it by the Young–Dupré equation.", "method": "r²SCAN+rVV10 with PAW at 450 eV, in the DFT code. The learned potential PET-MAD searched for the face's reconstruction and the film's placing, and DFT relaxed the lowest that it found, with the ceramic's lower half held and the film's outer layers rigid. There is no dipole correction. Each material's crystal and surface energy, and an insulator's band edges, were calculated once beforehand, and aren't among this design's timed runs.", "check_against_measurements": {"summary": "The work of adhesion was compared with published wetting, mostly read at second hand (Harding 1970, Ogino 1973, Li 1992, Gladkikh 2015, and others). Nearly all is of liquid drops, whose works were divided by 0.78, the median ratio of the liquids' measured tensions to the calculated surface energies. On 46 pairs, changes were 0.73 J/m² off, against 0.84 for predicting none, but changes of substrate alone were no better than predicting none, and Fe, Co and Ni on silica came out about 1 J/m² too low. So the least change is supported only for a change of metal. A single contact angle, fitted to all pairs, does better, at 0.60. Pairs that reacted in the laboratory were left out, though some are allowed here, such as Ti on MgO. The angle was not scored, and the height and the barrier are unchecked. Three pairs that were found later, on Y₂O₃ and BaTiO₃, were missed by 0.4 to 0.6 J/m², and leave those figures nearly as they are. Only 16 of the listed crystals were compared, so the rest are unchecked, as are films of Sb, Bi and compounds.", "properties": {"work of adhesion": {"bar": "missed, with an error in a change of 0.73 J/m² where at most 0.45 was allowed, and 73% of signs right where 80% were needed", "least_change_taken_as_resolved": "0.8 J/m²"}}, "failed": {"a work of adhesion's change between two substrates": "an error in a change of 0.68 J/m², against a bar of 0.45 and 0.60 for predicting no change"}}, "work_of_adhesion_J_per_m2": 0.58, "work_to_part_J_per_m2": 0.58, "work_to_part_before_sides_relax_J_per_m2": 0.75, "work_to_part_by_PET_MAD_J_per_m2": 0.36, "contact_angle_degrees": 145, "metal_surface_energy_J_per_m2": 3.24, "ceramic_surface_energy_mean_of_both_faces_J_per_m2": 0.86, "first_layer_above_highest_ceramic_atom_angstrom": 2.32, "first_layer_to_nearest_ceramic_atom": {"Ru–F": {"least_angstrom": 2.28, "mean_angstrom": 3.0}, "Ru–Ca": {"least_angstrom": 2.94, "mean_angstrom": 3.46}}, "area_angstrom2": 103.7, "film_principal_strains": [0.0253, 0.0046], "angle_as_laid_between_film_shortest_in_plane_bond_and_face_shortest_repeat_degrees": 29.5, "k_mesh": [5, 2, 1], "electron_barrier_with_HSE06_edges_eV": 4.03, "ceramic_HSE06_gap_on_its_mesh_eV": 9.53, "barrier_range_over_the_middle_atoms_eV": 0.48, "barrier_definition": "The bulk's HSE06 conduction edge, lined up on the electrostatic potential at the slab's middle atoms, less the slab's r²SCAN+rVV10 Fermi level. The range is the span of those atoms' line-ups. That span is between single sites of a thin, relaxed slab, and isn't the mean's error. In 101 test designs the innermost atoms alone moved the mean by at most about 0.25 eV.", "bulk_HSE06_and_r2SCAN_edges_seconds_on_16_CPUs": 4, "structure_relaxed_by_PET_MAD": {"cell_angstrom": [[0.0, 5.416, 0.0], [-19.149, 0.0, 0.0], [0.0, 0.0, 27.807]], "elements": ["F", "F", "F", "F", "F", "F", "F", "F", "F", "F", "Ca", "Ca", "Ca", "Ca", "Ca", "F", "F", "F", "F", "F", "F", "F", "F", "F", "F", "Ca", "Ca", "Ca", "Ca", "Ca", "F", "F", "F", "F", "F", "F", "F", "F", "F", "F", "Ca", "Ca", "Ca", "Ca", "Ca", "F", "F", "F", "F", "F", "F", "F", "F", "F", "F", "Ca", "Ca", "Ca", "Ca", "Ca", "F", "F", "F", "F", "F", "F", "F", "F", "F", "F", "Ca", "Ca", "Ca", "Ca", "Ca", "Ru", "Ru", "Ru", "Ru", "Ru", "Ru", "Ru", "Ru", "Ru", "Ru", "Ru", "Ru", "Ru", "Ru", "Ru", "Ru", "Ru", "Ru", "Ru", "Ru", "Ru", "Ru", "Ru", "Ru", "Ru", "Ru", "Ru", "Ru", "Ru", "Ru", "Ru", "Ru", "Ru", "Ru", "Ru", "Ru", "Ru", "Ru", "Ru", "Ru", "Ru", "Ru", "Ru", "Ru", "Ru", "Ru", "Ru", "Ru", "Ru", "Ru", "Ru", "Ru", "Ru", "Ru", "Ru", "Ru", "Ru", "Ru", "Ru", "Ru", "Ru", "Ru", "Ru", "Ru"], "positions_angstrom": [[-13.404, 4.127, 5.501], [-9.575, 4.127, 5.501], [-5.745, 4.127, 5.501], [-1.915, 4.127, 5.501], [-17.234, 4.127, 5.501], [-13.404, 1.294, 5.5], [-9.575, 1.294, 5.5], [-5.745, 1.294, 5.5], [-1.915, 1.294, 5.5], [-17.234, 1.294, 5.5], [-15.319, 0.002, 5.657], [-11.49, 0.002, 5.657], [-7.66, 0.002, 5.657], [-3.83, 0.002, 5.657], [-0.0, 0.002, 5.657], [-15.319, 1.362, 7.443], [-11.49, 1.362, 7.443], [-7.66, 1.362, 7.443], [-3.83, 1.362, 7.443], [-0.0, 1.362, 7.443], [-15.319, 4.058, 7.443], [-11.49, 4.058, 7.443], [-7.66, 4.058, 7.443], [-3.83, 4.058, 7.443], [-0.0, 4.058, 7.443], [-13.404, 2.71, 7.361], [-9.574, 2.71, 7.361], [-5.745, 2.71, 7.361], [-1.915, 2.71, 7.361], [-17.234, 2.71, 7.361], [-13.404, 4.062, 9.341], [-9.574, 4.062, 9.341], [-5.745, 4.062, 9.341], [-1.915, 4.062, 9.341], [-17.234, 4.062, 9.341], [-13.404, 1.354, 9.341], [-9.574, 1.354, 9.341], [-5.745, 1.354, 9.341], [-1.915, 1.354, 9.341], [-17.234, 1.354, 9.341], [-15.319, 0.0, 9.342], [-11.489, 0.0, 9.342], [-7.66, 0.0, 9.342], [-3.83, 0.0, 9.342], [0.0, 0.0, 9.342], [-15.223, 1.301, 11.336], [-11.59, 1.297, 11.333], [-7.64, 1.388, 11.24], [-3.832, 1.394, 11.265], [-0.018, 1.393, 11.235], [-15.306, 4.014, 11.258], [-11.502, 4.01, 11.251], [-7.584, 4.09, 11.313], [-3.83, 4.111, 11.445], [-0.082, 4.094, 11.315], [-13.404, 2.7, 11.229], [-9.579, 2.688, 11.285], [-5.753, 2.714, 11.247], [-1.911, 2.713, 11.242], [-17.233, 2.695, 11.286], [-13.396, 3.802, 13.319], [-9.523, 4.029, 13.18], [-5.799, 4.342, 13.671], [-1.858, 4.36, 13.686], [-17.29, 4.048, 13.178], [-13.4, 0.976, 13.689], [-9.626, 1.259, 13.115], [-5.783, 1.519, 13.242], [-1.882, 1.525, 13.235], [-17.189, 1.278, 13.121], [-15.35, -0.124, 13.117], [-11.463, -0.134, 13.113], [-7.701, 0.079, 13.102], [-3.833, 0.184, 13.179], [0.038, 0.088, 13.1], [-32.548, 8.791, 15.904], [-32.547, 6.087, 15.897], [-30.114, 7.383, 16.008], [-27.797, 8.742, 15.98], [-30.105, 4.654, 16.044], [-27.816, 6.039, 16.018], [-25.343, 7.318, 15.922], [-22.97, 8.68, 16.031], [-25.303, 4.6, 15.901], [-22.971, 6.03, 16.081], [-20.6, 7.316, 15.935], [-18.145, 8.732, 15.965], [-20.638, 4.605, 15.908], [-18.126, 6.033, 16.006], [-34.974, 7.376, 16.018], [-34.978, 4.646, 16.051], [-33.338, 7.394, 17.988], [-33.326, 4.685, 17.992], [-30.987, 6.025, 18.015], [-28.565, 7.385, 18.062], [-30.99, 8.719, 18.027], [-28.552, 4.663, 18.069], [-26.16, 5.994, 17.981], [-23.814, 7.371, 18.064], [-26.168, 8.708, 17.977], [-23.809, 4.643, 18.05], [-21.348, 5.993, 18.027], [-19.006, 7.379, 18.004], [-21.366, 8.703, 18.02], [-19.012, 4.657, 17.991], [-35.748, 6.018, 18.077], [-35.765, 8.715, 18.072], [-32.55, 8.721, 20.179], [-32.55, 6.013, 20.179], [-30.156, 7.367, 20.179], [-27.763, 8.721, 20.179], [-30.156, 4.659, 20.179], [-27.763, 6.013, 20.179], [-25.369, 7.367, 20.179], [-22.976, 8.721, 20.179], [-25.369, 4.659, 20.179], [-22.976, 6.013, 20.179], [-20.582, 7.367, 20.179], [-18.188, 8.721, 20.179], [-20.582, 4.659, 20.179], [-18.188, 6.013, 20.179], [-34.944, 7.367, 20.179], [-34.944, 4.659, 20.179], [-33.348, 7.367, 22.307], [-33.348, 4.659, 22.307], [-30.954, 6.013, 22.307], [-28.561, 7.367, 22.307], [-30.954, 8.721, 22.307], [-28.561, 4.659, 22.307], [-26.167, 6.013, 22.307], [-23.774, 7.367, 22.307], [-26.167, 8.721, 22.307], [-23.774, 4.659, 22.307], [-21.38, 6.013, 22.307], [-18.986, 7.367, 22.307], [-21.38, 8.721, 22.307], [-18.986, 4.659, 22.307], [-35.742, 6.013, 22.307], [-35.742, 8.721, 22.307]]}, "structure_relaxed_by_DFT": {"cell_angstrom": [[0.0, 5.416, 0.0], [-19.149, 0.0, 0.0], [0.0, 0.0, 27.807]], "elements": ["F", "F", "F", "F", "F", "F", "F", "F", "F", "F", "Ca", "Ca", "Ca", "Ca", "Ca", "F", "F", "F", "F", "F", "F", "F", "F", "F", "F", "Ca", "Ca", "Ca", "Ca", "Ca", "F", "F", "F", "F", "F", "F", "F", "F", "F", "F", "Ca", "Ca", "Ca", "Ca", "Ca", "F", "F", "F", "F", "F", "F", "F", "F", "F", "F", "Ca", "Ca", "Ca", "Ca", "Ca", "F", "F", "F", "F", "F", "F", "F", "F", "F", "F", "Ca", "Ca", "Ca", "Ca", "Ca", "Ru", "Ru", "Ru", "Ru", "Ru", "Ru", "Ru", "Ru", "Ru", "Ru", "Ru", "Ru", "Ru", "Ru", "Ru", "Ru", "Ru", "Ru", "Ru", "Ru", "Ru", "Ru", "Ru", "Ru", "Ru", "Ru", "Ru", "Ru", "Ru", "Ru", "Ru", "Ru", "Ru", "Ru", "Ru", "Ru", "Ru", "Ru", "Ru", "Ru", "Ru", "Ru", "Ru", "Ru", "Ru", "Ru", "Ru", "Ru", "Ru", "Ru", "Ru", "Ru", "Ru", "Ru", "Ru", "Ru", "Ru", "Ru", "Ru", "Ru", "Ru", "Ru", "Ru", "Ru"], "positions_angstrom": [[-13.404, 4.127, 5.501], [-9.575, 4.127, 5.501], [-5.745, 4.127, 5.501], [-1.915, 4.127, 5.501], [-17.234, 4.127, 5.501], [-13.404, 1.294, 5.5], [-9.575, 1.294, 5.5], [-5.745, 1.294, 5.5], [-1.915, 1.294, 5.5], [-17.234, 1.294, 5.5], [-15.319, 0.002, 5.657], [-11.49, 0.002, 5.657], [-7.66, 0.002, 5.657], [-3.83, 0.002, 5.657], [-0.0, 0.002, 5.657], [-15.319, 1.362, 7.443], [-11.49, 1.362, 7.443], [-7.66, 1.362, 7.443], [-3.83, 1.362, 7.443], [-0.0, 1.362, 7.443], [-15.319, 4.058, 7.443], [-11.49, 4.058, 7.443], [-7.66, 4.058, 7.443], [-3.83, 4.058, 7.443], [-0.0, 4.058, 7.443], [-13.404, 2.71, 7.361], [-9.574, 2.71, 7.361], [-5.745, 2.71, 7.361], [-1.915, 2.71, 7.361], [-17.234, 2.71, 7.361], [-13.404, 4.062, 9.341], [-9.574, 4.062, 9.341], [-5.745, 4.062, 9.341], [-1.915, 4.062, 9.341], [-17.234, 4.062, 9.341], [-13.404, 1.354, 9.341], [-9.574, 1.354, 9.341], [-5.745, 1.354, 9.341], [-1.915, 1.354, 9.341], [-17.234, 1.354, 9.341], [-15.319, 0.0, 9.342], [-11.489, 0.0, 9.342], [-7.66, 0.0, 9.342], [-3.83, 0.0, 9.342], [0.0, 0.0, 9.342], [-15.22, 1.307, 11.303], [-11.59, 1.305, 11.302], [-7.651, 1.392, 11.206], [-3.83, 1.389, 11.232], [-0.006, 1.392, 11.204], [-15.308, 4.017, 11.224], [-11.5, 4.015, 11.221], [-7.576, 4.091, 11.271], [-3.827, 4.101, 11.396], [-0.086, 4.091, 11.272], [-13.404, 2.699, 11.252], [-9.577, 2.694, 11.297], [-5.747, 2.719, 11.281], [-1.912, 2.716, 11.276], [-17.231, 2.695, 11.298], [-13.398, 3.874, 13.24], [-9.516, 4.062, 13.101], [-5.804, 4.292, 13.601], [-1.851, 4.297, 13.616], [-17.294, 4.066, 13.1], [-13.403, 1.022, 13.66], [-9.624, 1.271, 13.08], [-5.784, 1.453, 13.154], [-1.875, 1.456, 13.15], [-17.186, 1.275, 13.084], [-15.351, -0.114, 13.096], [-11.459, -0.117, 13.092], [-7.696, 0.07, 13.067], [-3.829, 0.152, 13.156], [0.037, 0.073, 13.066], [-32.552, 8.77, 15.928], [-32.548, 6.072, 15.91], [-30.121, 7.379, 15.996], [-27.8, 8.731, 15.975], [-30.123, 4.638, 16.031], [-27.809, 6.03, 16.007], [-25.358, 7.328, 15.944], [-22.976, 8.677, 16.016], [-25.314, 4.607, 15.909], [-22.978, 6.036, 16.062], [-20.6, 7.322, 15.947], [-18.155, 8.725, 15.968], [-20.63, 4.61, 15.912], [-18.144, 6.037, 16.002], [-34.982, 7.374, 16.002], [-34.975, 4.646, 16.038], [-33.352, 7.383, 17.979], [-33.342, 4.671, 17.976], [-30.967, 6.013, 18.006], [-28.568, 7.374, 18.022], [-30.978, 8.718, 18.022], [-28.56, 4.661, 18.033], [-26.169, 5.996, 17.97], [-23.8, 7.364, 18.04], [-26.175, 8.71, 17.976], [-23.784, 4.652, 18.034], [-21.371, 5.998, 17.998], [-19.001, 7.37, 18.004], [-21.381, 8.705, 17.996], [-19.004, 4.66, 17.985], [-35.746, 6.01, 18.045], [-35.76, 8.716, 18.036], [-32.55, 8.718, 20.111], [-32.55, 6.01, 20.111], [-30.156, 7.364, 20.111], [-27.762, 8.718, 20.111], [-30.156, 4.656, 20.111], [-27.762, 6.01, 20.111], [-25.369, 7.364, 20.111], [-22.975, 8.718, 20.111], [-25.369, 4.656, 20.111], [-22.975, 6.01, 20.111], [-20.581, 7.364, 20.111], [-18.188, 8.718, 20.111], [-20.581, 4.656, 20.111], [-18.188, 6.01, 20.111], [-34.943, 7.364, 20.111], [-34.943, 4.656, 20.111], [-33.347, 7.364, 22.239], [-33.347, 4.656, 22.239], [-30.954, 6.01, 22.239], [-28.56, 7.364, 22.239], [-30.954, 8.718, 22.239], [-28.56, 4.656, 22.239], [-26.166, 6.01, 22.239], [-23.773, 7.364, 22.239], [-26.166, 8.718, 22.239], [-23.773, 4.656, 22.239], [-21.379, 6.01, 22.239], [-18.986, 7.364, 22.239], [-21.379, 8.718, 22.239], [-18.986, 4.656, 22.239], [-35.741, 6.01, 22.239], [-35.741, 8.718, 22.239]]}, "notes_on_the_results": {"warnings": ["The ceramic's highest atom, from which the height is taken, is one F that stands 0.48 Å higher than the top of the bare face. It needn't have risen alone."]}, "run_times": ["search of a film's placings with PET-MAD (139 atoms): 136 s on 16 vCPUs (AMD EPYC).", "r²SCAN+rVV10 relaxation of a slab, 5 runs (64 to 139 atoms): 44 to 505 s each on 16 vCPUs (AMD EPYC).", "r²SCAN+rVV10 levels of a slab (139 atoms): 136 s on 16 vCPUs (AMD EPYC)."]}